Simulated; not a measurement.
{"material": "amorphous C₄₀Si₃₆N₂₄ at 2.122 g/cm³", "family": "covalent amorphous films", "design": {"base": "C", "second": "N", "second_percent": 24, "third": "Si", "third_percent": 36, "fourth": null, "fourth_percent": 0, "packing": 73}, "nominal_atomic_percent": {"C": 40.0, "N": 24.0, "Si": 36.0}, "method": "One cell of this glass, which learned potentials quenched from the melt and DFT then relaxed. One cell's values scatter about the glass's. Springs hindered gas molecules from forming while it was hot, and where there is Si they also hinder any O from bonding to C or H. The density is an input. So fast a quench leaves far more dangling bonds than a real film has, and the composition may really crystallise or unmix. VASP then calculated the cells in r²SCAN+rVV10 at one k-point, without spin. A cell counts as relaxed if no force is over 0.15 eV/Å. A learned potential proposes how the ions follow a strain or a field, and directions in which it slides are pinned. That can leave one cell's modulus a fifth too high. The moduli are Voigt's averages, an upper bound. Neighbours are counted within 0.4 Å of the sum of their covalent radii but not across four-membered rings, and their means are over the atoms other than hydrogen. The mean bond length averages each kind of bond's median, and leaves out bonds to hydrogen. The formation energy is from the elements' crystals and molecules, whose runs had their own cutoff and k-meshes, with no correction. The electrons' responses are plain r²SCAN's. The spectrum is of independent electrons on a finer mesh, with the empty bands raised by HSE06's shift. The index is at 633 nm, from ε∞ in a finite field, with that spectrum's dispersion. A defect's absorption can pull a cell's index below √ε∞.", "check_against_measurements": {"summary": "Against measurements on deposited films, at their measured densities, this method's mean error, and its root-mean-square error in a change, were: Young's modulus 15% high and 31% (9 cases, and 4 with no value); index 31% high and 76% (10 cases, and 7 with no value); dielectric constant κ 4% low and 23% (13 cases, and 1 with no value). Over amorphous materials of all sorts, they were 1% high and 2% for 50 bond lengths, and 1% high and 13% for 53 coordination numbers. The index did no better than predicting no change. No formation energy or thermal conductivity was compared.", "properties": {"Young's modulus": {"bar": "missed, with an error in a change of 31%, against a bar of 22% and 143% for predicting no change", "least_change_taken_as_resolved": "37%"}, "dielectric constant κ": {"bar": "missed, with an error in a change of 23%, against a bar of 15% and 40% for predicting no change", "least_change_taken_as_resolved": "27%"}, "mean bond length": {"bar": "missed, with an error in a change of 2.7% among films, against a bar of 2% and 22% for predicting no change", "least_change_taken_as_resolved": "4%"}, "mean coordination number": {"bar": "missed, with an error in a change of 13% (15% among films), against a bar of 10% and 69% for predicting no change", "least_change_taken_as_resolved": "17%"}}, "failed": {"refractive index": "an error in a change of 76%, against a bar of 3.5% and 18% for predicting no change"}}, "atoms_in_the_cell": {"C": 40, "N": 24, "Si": 36}, "density_g_per_cm3": 2.122, "youngs_modulus_gpa": 134.417, "mean_coordination": 3.14, "mean_bond_length_angstrom": 1.763, "formation_energy_ev_per_atom": 0.054, "pressure_gpa": -2.819, "bulk_modulus_gpa": 96.82, "shear_modulus_gpa": 52.978, "hse06_gap_between_levels_at_gamma_ev": 0.828, "failures": ["It gave no response to a field. Its ε∞ was very uneven or far too large, as a level in the gap can make it, and is left out."], "structure_from_the_learned_potential": {"cubic_cell_side_angstrom": 11.267, "positions_angstrom": {"C": [[7.584, 5.652, 6.515], [10.43, 7.608, 8.811], [8.266, 1.89, 7.697], [7.773, 9.553, 10.887], [7.208, 10.078, 2.976], [2.449, 5.909, 10.168], [0.323, 0.274, 7.067], [4.585, 11.107, 3.233], [7.86, 9.054, 3.257], [3.821, 4.466, 7.401], [5.716, 1.836, 8.135], [10.536, 5.922, 0.052], [5.668, 4.586, 1.509], [10.5, 0.959, 7.291], [7.063, 1.904, 7.894], [0.659, 2.776, 4.617], [2.166, 7.381, 2.46], [6.463, 7.253, 10.933], [5.251, 0.047, 2.064], [11.17, 1.998, 3.934], [6.581, 10.834, 2.06], [3.464, 6.209, 11.007], [7.739, 4.384, 11.063], [1.288, 0.238, 10.568], [6.446, 5.755, 6.94], [1.696, 5.393, 6.158], [1.553, 5.61, 9.293], [6.78, 9.073, 7.396], [6.683, 8.674, 10.93], [10.898, 6.346, 1.17], [10.487, 1.18, 3.133], [8.529, 7.942, 3.492], [3.066, 1.609, 8.666], [9.756, 8.405, 9.631], [9.648, 1.941, 7.556], [10.224, 2.994, 0.49], [0.235, 2.908, 0.319], [1.383, 6.864, 6.417], [9.189, 9.228, 10.529], [1.504, 2.827, 0.167]], "N": [[0.341, 10.897, 10.859], [6.606, 1.543, 0.193], [4.215, 10.845, 4.328], [4.398, 10.546, 7.309], [2.235, 9.644, 5.966], [10.296, 4.519, 6.145], [3.01, 2.229, 3.005], [4.236, 7.618, 6.786], [8.022, 2.741, 2.299], [8.763, 5.145, 3.925], [7.902, 9.303, 7.233], [4.566, 8.476, 9.279], [4.936, 11.055, 10.197], [10.172, 4.509, 9.071], [9.921, 7.201, 5.721], [4.097, 5.352, 4.168], [0.994, 3.113, 7.67], [0.992, 5.35, 3.562], [9.152, 0.437, 0.759], [3.698, 1.767, 0.272], [3.829, 9.13, 0.61], [2.716, 1.224, 5.87], [10.735, 9.685, 1.875], [10.833, 9.719, 4.616]], "Si": [[9.446, 1.861, 1.732], [3.417, 10.923, 5.885], [2.711, 5.75, 3.039], [0.471, 4.556, 5.056], [6.949, 3.156, 0.87], [0.452, 6.855, 2.785], [0.45, 9.876, 6.146], [1.74, 1.545, 7.33], [4.799, 6.05, 7.621], [9.138, 5.649, 5.593], [3.055, 7.789, 1.022], [7.789, 6.358, 2.967], [2.902, 2.772, 1.451], [10.685, 10.638, 3.194], [3.858, 4.854, 1.146], [10.228, 8.038, 4.217], [4.958, 8.933, 7.686], [4.945, 9.406, 10.669], [4.354, 2.91, 8.172], [7.031, 5.797, 0.673], [3.303, 4.527, 5.507], [4.98, 6.87, 9.854], [7.687, 3.747, 3.686], [10.161, 10.312, 0.447], [10.981, 5.983, 9.515], [9.443, 4.262, 10.689], [11.067, 7.726, 6.941], [5.677, 5.149, 3.329], [10.537, 3.585, 7.612], [7.542, 0.022, 0.471], [2.465, 1.686, 10.388], [4.605, 0.447, 8.621], [5.047, 0.831, 0.364], [2.654, 8.018, 6.291], [2.526, 2.451, 4.573], [1.962, 4.581, 7.761]]}}, "structure_relaxed_by_dft": {"cubic_cell_side_angstrom": 11.267, "positions_angstrom": {"C": [[7.596, 5.651, 6.539], [10.416, 7.608, 8.788], [8.367, 1.827, 8.072], [7.74, 9.549, 10.884], [7.202, 10.147, 3.045], [2.445, 5.881, 10.17], [0.356, 0.224, 7.118], [4.592, 11.063, 3.212], [7.825, 9.09, 3.287], [3.839, 4.48, 7.405], [5.782, 1.857, 8.236], [10.491, 5.889, 0.052], [5.682, 4.546, 1.492], [10.541, 0.918, 7.374], [7.146, 1.884, 8.148], [0.664, 2.796, 4.592], [2.123, 7.397, 2.441], [6.444, 7.251, 10.949], [5.264, 0.022, 2.039], [11.171, 2.009, 3.929], [6.621, 10.894, 2.077], [3.453, 6.201, 11.011], [7.707, 4.392, 11.007], [1.358, 0.146, 10.559], [6.452, 5.778, 6.949], [1.689, 5.409, 6.17], [1.544, 5.599, 9.289], [6.773, 9.066, 7.375], [6.642, 8.698, 10.962], [10.869, 6.368, 1.146], [10.489, 1.198, 3.116], [8.479, 7.95, 3.464], [3.1, 1.632, 8.654], [9.745, 8.425, 9.607], [9.679, 1.901, 7.62], [10.215, 2.979, 0.399], [0.225, 2.879, 0.261], [1.354, 6.881, 6.398], [9.18, 9.22, 10.528], [1.5, 2.766, 0.165]], "N": [[0.389, 10.833, 10.843], [6.615, 1.551, 0.176], [4.24, 10.841, 4.328], [4.392, 10.564, 7.311], [2.244, 9.648, 5.935], [10.305, 4.541, 6.126], [3.029, 2.242, 2.99], [4.243, 7.624, 6.785], [8.057, 2.769, 2.251], [8.736, 5.138, 3.928], [7.9, 9.292, 7.196], [4.565, 8.502, 9.277], [4.894, 11.068, 10.208], [10.163, 4.502, 9.021], [9.894, 7.213, 5.685], [4.063, 5.334, 4.152], [1.003, 3.11, 7.641], [0.988, 5.364, 3.555], [9.173, 0.425, 0.736], [3.72, 1.804, 0.28], [3.78, 9.135, 0.608], [2.673, 1.222, 5.858], [10.756, 9.699, 1.88], [10.807, 9.707, 4.608]], "Si": [[9.47, 1.869, 1.687], [3.412, 10.931, 5.882], [2.702, 5.767, 2.998], [0.473, 4.579, 5.052], [6.948, 3.168, 0.847], [0.424, 6.871, 2.784], [0.462, 9.877, 6.11], [1.751, 1.54, 7.357], [4.813, 6.077, 7.641], [9.13, 5.661, 5.578], [3.014, 7.792, 1.002], [7.758, 6.35, 2.99], [2.912, 2.815, 1.445], [10.639, 10.647, 3.204], [3.88, 4.876, 1.144], [10.187, 8.043, 4.177], [4.944, 8.954, 7.689], [4.915, 9.426, 10.69], [4.417, 2.918, 8.142], [7.0, 5.794, 0.658], [3.284, 4.547, 5.52], [4.982, 6.893, 9.866], [7.719, 3.666, 3.726], [10.163, 10.29, 0.445], [10.972, 5.978, 9.511], [9.396, 4.251, 10.615], [11.049, 7.739, 6.917], [5.654, 5.067, 3.338], [10.538, 3.574, 7.563], [7.55, 0.041, 0.453], [2.508, 1.668, 10.379], [4.633, 0.475, 8.627], [5.059, 0.848, 0.35], [2.641, 8.017, 6.313], [2.538, 2.465, 4.552], [1.976, 4.576, 7.771]]}}, "run_times": ["melt and quenches on learned NEPs in LAMMPS, and an anneal on PET-MAD-S 1.6, 6 runs (100 atoms): 2,132 to 2,225 s each on 4 vCPUs (Intel Xeon).", "r²SCAN+rVV10 relaxation in VASP, 6 runs (100 atoms): 353 to 634 s each on 16 vCPUs (AMD EPYC, Intel Xeon).", "r²SCAN response to a field in VASP, with no result, 2 runs: 62 to 67 s each on 16 vCPUs (AMD EPYC, Intel Xeon).", "r²SCAN+rVV10 elastic constants in VASP, 6 runs (100 atoms): 565 to 1,620 s each on 16 vCPUs (AMD EPYC, Intel Xeon).", "HSE06 levels in VASP, 4 runs (100 atoms): 88 to 743 s each on 16 vCPUs (AMD EPYC, Intel Xeon).", "r²SCAN optical spectrum in VASP, 4 runs (100 atoms): 388 to 779 s each on 16 vCPUs (AMD EPYC, Intel Xeon).", "r²SCAN response to a field in VASP, 2 runs (100 atoms): 1,414 to 2,354 s each on 16 vCPUs (AMD EPYC, Intel Xeon).", "r²SCAN response to a field in VASP (again, by damped steps, as the Born charges had missed their sum rule), 2 runs (100 atoms): 3,160 to 9,554 s each on 16 vCPUs (AMD EPYC, Intel Xeon).", "r²SCAN+rVV10 force constants in VASP, 2 runs (100 atoms): 374 to 510 s each on 16 vCPUs (AMD EPYC, Intel Xeon)."]}